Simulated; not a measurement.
{"formula": "NiPd2Te6", "space_group": "P-31m", "property": "relaxed structure and formation energy", "method": {"name": "r²SCAN+rVV10", "program": "dft", "known_error": "On layered crystals in our tests, it missed measured formation enthalpies by 0.08 eV per atom and volumes by 1.9% on average. Its competing phases and elements may have used any of our builds. Put on one zero, their energies agreed within 0.13 meV per atom in nine of ten, but about one magnetic run in fifty ended in another state."}, "notes": ["A learned potential took the relaxation's first steps, and DFT finished it. No distortion of lower symmetry was looked for, except any that an order of spins or orbitals brings, so the crystal may be unstable against one.", "The values with spin–orbit coupling rest on a further run, with no atom moved. All the others leave it out.", "The hull is built from a list of measured and predicted phases of these elements, in the same method. Most of those were relaxed by a learned potential and then loosely by DFT, which in a few left the potential's cell as it was.", "In our tests the cohesive energies of 22 transition metals missed by 0.4 eV per atom on average, and a compound carries its elements' errors in proportion.", "The states at the Fermi level are averaged over about 0.1 eV.", "Our list of phases has no other structure of this formula, so none was compared."], "values": {"formation_energy_eV_per_atom": -0.312, "energy_above_hull_meV_per_atom": 3, "cohesive_energy_eV_per_atom": 3.51, "band_gap_eV": 0.0, "states_at_fermi_level_per_eV_per_atom": 0.45, "unenhanced_sommerfeld_coefficient_mJ_per_K2_per_mol_of_atoms": 1.07, "density_g_per_cm3": 8.0, "volume_Å3_per_atom": 23.91, "magnetic_order": "none", "formation_energy_with_spin_orbit_eV_per_atom": -0.308, "band_gap_with_spin_orbit_eV": 0.0, "states_at_fermi_level_with_spin_orbit_per_eV_per_atom": 0.45, "dimensions_of_bonding": 2, "is_polar": false, "nearest_neighbours_Å": {"Ni–Te": 2.59, "Pd–Te": 2.71}, "neighbours": {"Ni": "6 Te at 2.59 Å [NiTe₆ octahedron, angles 84 to 96°]", "Pd": "6 Te at 2.71 Å [PdTe₆ octahedron, angles 80 to 98°]", "Te": "1 Ni at 2.59 Å and 2 Pd at 2.71 Å"}, "shortest_distances_of_other_pairs_Å": {"Ni–Pd": 3.99, "Pd–Pd": 3.99}, "lowest_mixture_of_other_formulas": [{"formula": "PdTe2", "space_group": "P-3m1", "share_of_atoms": 0.667, "formation_energy_eV_per_atom": -0.349, "structure_is_from": "the Materials Project"}, {"formula": "NiTe2", "space_group": "P-3m1", "share_of_atoms": 0.333, "formation_energy_eV_per_atom": -0.245, "structure_is_from": "the Materials Project"}], "energy_above_that_mixture_meV_per_atom": 3}, "structure": {"cell": {"a": 6.917, "c": 5.194}, "sites": [["Ni", "1a", 0, 0, 0], ["Pd", "2c", "1/3", "2/3", 0], ["Te", "6k", 0.3205, 0, 0.2581]], "relaxed_in": "r²SCAN+rVV10", "before_relaxation": {"source": "a guess, made by putting other elements into another crystal's structure, and relaxing or resizing it with learned potentials", "space_group": "P-31m", "cell": {"a": 6.96, "c": 5.192}, "sites": [["Ni", "1a", 0, 0, 0], ["Pd", "2c", "1/3", "2/3", 0], ["Te", "6k", 0.3206, 0, 0.2572]]}}, "notes_on_the_results": {"notes": ["Through its 6 Te, Ni shares edges with 6 Pd. Through its 6 Te, Pd shares edges with 3 Ni and 3 Pd.", "The strongest bonds, judged by their lengths, form layers, and the shortest contact between those is Te–Te at 3.35 Å.", "The formation energy is relative to ferromagnetic fcc Ni, fcc Pd (ferromagnetic in r²SCAN+rVV10, unlike the real metal; the moments lower that metal by about 10 meV per Pd atom) and trigonal Te.", "The relaxed crystal is itself among the listed phases, one built by analogy with a form of Pd₂AuTe₆.", "No lower state came from starting with parallel or opposed spins. The first, coarse run had moments, which died in the relaxation."]}, "run_times": {"relaxation_and_ground_state": ["The learned potential PET-OMat, first guess at the structure, which DFT may not use (9 atoms): 7 s on 4 vCPUs (AMD EPYC).", "r²SCAN+rVV10 single point, 7 runs (9 atoms): from 8 s (175 k-points, light settings) to 16 s (175 k-points, spin-polarised, light settings) on 4 vCPUs (AMD EPYC), summing to 86 s.", "r²SCAN+rVV10 single point, 3 runs (18 atoms, spin-polarised, light settings): from 14 s (100 k-points) to 25 s (96 k-points) on 16 vCPUs (AMD EPYC), summing to 59 s.", "r²SCAN+rVV10 relaxation, 3 runs (9 atoms): from 15 s (490 k-points, 4 steps) to 21 s (162 k-points, spin-polarised, 6 steps) on 16 vCPUs (AMD EPYC), summing to 56 s.", "r²SCAN+rVV10 single point with band energies (9 atoms, 288 k-points, bands at 157 k-points): 11 s on 16 vCPUs (AMD EPYC).", "r²SCAN+rVV10 single point with density of states (9 atoms, 96 k-points, 768-point k-mesh for the density of states): 8 s on 16 vCPUs (AMD EPYC).", "r²SCAN+rVV10+SOC single point with density of states (9 atoms, 96 k-points, 768-point k-mesh for the density of states): 25 s on 16 vCPUs (AMD EPYC).", "Together these used 49 vCPU-minutes."]}}